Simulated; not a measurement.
{"formula": "C10H20I2Si2", "space_group": "P-1", "property": "refractive index and optical absorption", "method": {"name": "r²SCAN+rVV10 by independent particles, moved to HSE06's gap, without excitons, local fields, phonons or spin–orbit coupling", "program": "dft", "known_error": "In our tests on three crystals of molecules or rare-gas atoms the refractive index was 6 to 9% too high, partly because their relaxed cells are denser than the measured ones."}, "notes": ["Local fields, which are strong in a molecule or a molecular ion, would lower the index most along its bonds, and can halve the birefringence. If p, d or f levels of I form a band edge, spin–orbit coupling mixes them, which can brighten a weak or forbidden transition, though not one that parity forbids, and can shrink the spread between polarisations.", "The onsets rest on HSE06's gap, which is too narrow in such crystals, and leave out excitons, which lower a real edge and so take back much of that error, or reverse it. In our two tests, that gap lay 0.3 and 0.4 eV above the measured edge of absorption.", "Coordinates of k are in the reciprocal axes of the conventional cell.", "The remaining notes are on the crystal's structure and ground state.", "In a crystal of molecules, the gap in r²SCAN+rVV10 was typically 35 to 45% narrower than by G₀W₀ in our tests."], "caution": "Some of these results are doubtful; see the notes after them.", "values": {"refractive_index_at_long_wavelengths": 1.78, "electronic_permittivity": 3.18, "refractive_index_at_589_nm": 1.85, "refractive_index_at_589_nm_by_polarisation": {"at 38° from b": 1.77, "at 50° from c": 1.88, "at 5° from a": 1.91}, "birefringence_at_long_wavelengths": 0.098, "birefringence_at_589_nm": 0.139, "abbe_number": 14, "onset_of_direct_absorption_at_1_per_μm_eV": 3.42, "onset_above_band_gap_eV": 0.01, "onset_of_direct_absorption_at_10_per_μm_eV": 3.43, "direct_absorption_at_589_nm_per_μm": 0, "efficiency_of_an_ideal_solar_cell_0.5_μm_thick_by_direct_absorption_percent": 1.6}, "structure": {"cell": {"a": 6.25, "b": 11.264, "c": 11.465, "alpha": 102.39, "beta": 90.62, "gamma": 91.29}, "sites": [["Si", "2i", 0.036, 0.1329, 0.3092], ["Si", "2i", 0.2551, 0.632, 0.2745], ["C", "2i", 0.0156, 0.9833, 0.9367], ["C", "2i", 0.04, 0.3823, 0.7048], ["C", "2i", 0.107, 0.0907, 0.147], ["C", "2i", 0.0977, 0.7168, 0.6598], ["C", "2i", 0.1533, 0.9891, 0.6637], ["C", "2i", 0.28, 0.1459, 0.407], ["C", "2i", 0.3161, 0.5906, 0.1115], ["C", "2i", 0.3501, 0.793, 0.33], ["C", "2i", 0.3979, 0.5254, 0.3512], ["C", "2i", 0.4709, 0.5162, 0.0616], ["H", "2i", -0.012, 0.6436, 0.6715], ["H", "2i", 0.0758, 0.3704, 0.6099], ["H", "2i", 0.0999, 0.4724, 0.7504], ["H", "2i", 0.084, 0.079, 0.69], ["H", "2i", 0.1284, 0.3153, 0.7408], ["H", "2i", 0.1582, 0.0227, 0.9044], ["H", "2i", 0.1516, 0.6957, 0.5673], ["H", "2i", 0.1931, 0.9748, 0.5692], ["H", "2i", 0.2329, 0.1702, 0.5005], ["H", "2i", 0.2373, 0.7171, 0.718], ["H", "2i", 0.303, 0.9899, 0.7141], ["H", "2i", 0.2766, 0.852, 0.2773], ["H", "2i", 0.3112, 0.8267, 0.4238], ["H", "2i", 0.3667, 0.0611, 0.3946], ["H", "2i", 0.3453, 0.5368, 0.4435], ["H", "2i", 0.3908, 0.217, 0.391], ["H", "2i", 0.3658, 0.4308, 0.3062], ["H", "2i", 0.4292, 0.4585, 0.6465], ["H", "2i", 0.4365, 0.5252, 0.8772], ["H", "2i", 0.4766, 0.1986, 0.6781], ["I", "2i", 0.1179, 0.6786, 0.0063], ["I", "2i", 0.3911, 0.1741, 0.0975]], "relaxed_in": "r²SCAN+rVV10", "starting_structure": "a measured one from the Crystallography Open Database"}, "ground_state": {"method": "r²SCAN+rVV10", "program": "dft", "energy_above_hull_meV_per_atom": 131, "magnetic_order": "none"}, "notes_on_the_results": {"notes": ["Every transition is moved up by 0.71 eV, which makes the least direct gap 3.42 eV, as in HSE06. That is also its band gap, to within 0.02 eV.", "The transition across r²SCAN+rVV10's least direct gap, at the zone-boundary point k = (0.5, −0.5, 0), is weak: its Kane energy 2|p|²/m is 0.98 eV, as a mean over polarisations. The first transition at that point whose mean Kane energy is 1 eV or more lies 1.81 eV higher. But absorption is strong just above that gap, so the transition across the least direct gap doesn't describe the edge.", "Some polarisation reaches 1 per μm at 3.42 eV, and at 3.71 eV all of them do, a spread of 0.29 eV. The first polarisation lies at 44° from a and the last at 30° from c, 88° apart.", "Up to 10 eV, the mean ε₂, smoothed by 0.1 eV, has peaks of 2.5 at 3.7 eV, 0.65 at 4.6 eV, 2.8 at 5.4 eV and 2.4 at 7.9 eV.", "Spin–orbit coupling, which is left out, narrows the least direct gap by 0.06 eV, and may move the onsets by as much.", "The remaining notes are on the crystal's structure and ground state.", "Its volume ends 5% smaller than in the measured structure from which it began. The calculation leaves out thermal and zero-point expansion."]}, "run_times": {"this_property": ["HSE06 single point with band energies (68 atoms, 12 k-points, bands at 5 k-points): 64 s on 32 vCPUs (Intel Xeon).", "r²SCAN+rVV10 single point with independent-particle optics (68 atoms, 24 k-points, 12-point k-mesh for the optics, 282 bands, k·p interpolation between the k-points): 65 s on 16 vCPUs (Intel Xeon).", "r²SCAN+rVV10 single point with independent-particle optics (68 atoms, 24 k-points, 1 k-point for the optics, 99 empty bands): 38 s on 16 vCPUs (Intel Xeon).", "Together these used 62 vCPU-minutes."]}}